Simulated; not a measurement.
{"formula": "MnPtSn", "space_group": "F-43m", "property": "relaxed structure and ground state", "method": {"name": "PBE0", "program": "dft", "in_general": "The crystal is relaxed with density functional theory in a plane-wave PAW code, using PBE0, a hybrid functional with a quarter of exact exchange, with spin. DFT starts from a learned potential's guess (PET-MAD or PET-OMat) where that lies near the starting structure, and from the starting structure too where the guess goes far. A few collinear magnetic orders are tried wherever a moment survives, and the relaxation keeps the starting symmetry unless such an order lowers it. All this is at 0 K, for perfectly ordered crystals, without zero-point energy, spin–orbit coupling, a Hubbard U or long-range dispersion forces. Here r²SCAN relaxes each crystal first and searches its magnetic orders. PBE0 then relaxes it again on a coarser k-mesh, and its energy is corrected to the usual mesh by the change that r²SCAN shows between the two. In HSE06, where we tested it, that leaves an error of about 2 meV per atom in an insulator, and up to 20 in a metal. Where both functionals give a crystal no moments and a gap of over 0.15 eV, and r²SCAN shows that the coarser mesh displaces its structure, that is corrected in the same way.", "caveats": ["In a magnetic alloy or element, PBE0 has several states of the d orbitals, and one of lower symmetry may lie below this one. In our tests in HSE06 one did in four of eight such metals, by 0.04 to 0.21 eV per atom. Opposed spins can themselves lower the symmetry and reach such a state, so the difference between the two orders may be off by as much."]}, "notes": ["In a magnetic alloy or element, PBE0 has several states of the d orbitals, and one of lower symmetry may lie below this one. In our tests in HSE06 one did in four of eight such metals, by 0.04 to 0.21 eV per atom. Opposed spins can themselves lower the symmetry and reach such a state, so the difference between the two orders may be off by as much.", "PBE0 began from r²SCAN's result, and ran on a coarser k-mesh. Its energy is corrected to the usual mesh by the change that r²SCAN shows between the two, which in a metal leaves it uncertain by 5 to 20 meV per atom."], "structure": {"cell": {"a": 6.255}, "sites": [["Mn", "4a", 0, 0, 0], ["Pt", "4c", 0.25, 0.25, 0.25], ["Sn", "4b", 0.5, 0.5, 0.5]], "relaxed_in": "PBE0", "starting_structure": "a measured one from the Crystallography Open Database", "before_relaxation": {"space_group": "F-43m", "cell": {"a": 6.263}, "sites": [["Mn", "4a", 0, 0, 0], ["Pt", "4c", 0.25, 0.25, 0.25], ["Sn", "4b", 0.5, 0.5, 0.5]]}}, "values": {"volume_Å3_per_atom": 20.39, "density_g_per_cm3": 10.01, "formation_energy_eV_per_atom": -0.628, "band_gap_eV": 0.0, "magnetic_order": "ferromagnetic", "net_spin_moment_μB_per_formula_unit": 4.41, "largest_atomic_spin_moment_μB": 4.37}, "measured": ["Measured at an unlisted temperature: a = 6.263 Å (Masumoto and Watanabe, Transactions of the Japan Institute of Metals, 1973; COD 1522488). The relaxed volume is 0.4% smaller."], "notes_on_the_results": {"notes": ["Relaxed MnPtSn: space group F-43m, 3 atoms in the primitive cell, 20.39 Å³ per atom, 10.01 g/cm³", "Neighbours: Mn has 4 Pt at 2.71 Å and 6 Sn at 3.13 Å. Pt has 4 Mn at 2.71 Å and 4 Sn at 2.71 Å. Sn has 4 Pt at 2.71 Å and 6 Mn at 3.13 Å.", "Formation energy: −0.628 eV per atom, from antiferromagnetic δ-Mn (space group Im-3m, not its usual form), fcc Pt (space group Fm-3m, ferromagnetic in the lowest state that our search found in PBE0, unlike the real metal) and grey Sn (space group Fd-3m).", "Magnetism: undecided, since its best parallel and opposed orders are too close to rank. The results here are for the one that is ferromagnetic, with a net moment of 4.41 μB per formula unit (μ₀M = 0.840 T). The moments within atomic spheres, whose radii are about 0.4 of each atom's shortest bond and so grow with it, are Mn 4.37, Pt 0.06, Sn −0.07 μB. r²SCAN searched the magnetic orders from five collinear starts, and its best with opposed spins was then relaxed in PBE0 too. In PBE0 that lies 23 meV per Mn above parallel spins, give or take 60 on these k-meshes, which is too little to rank them. In r²SCAN itself, the best order with opposed spins lies 8.2 meV per Mn above parallel spins.", "r²SCAN had relaxed the crystal to 19.92 Å³ per atom.", "Band gap (PBE0): none, so it is a metal."]}, "run_times": {"this_calculation": ["r²SCAN single point, 9 runs (spin-polarised): from 5 s (3 atoms, 8×8×8 k-mesh) to 31 s (12 atoms, 128 k-points) on 4 vCPUs (Intel Xeon), summing to 2.2 min.", "r²SCAN single point, 3 runs (spin-polarised): from 17 s (6 atoms, 2,048 k-points) to 37 s (12 atoms, 1,024 k-points) on 16 vCPUs (Intel Xeon), summing to 78 s.", "r²SCAN relaxation (3 atoms, 9×9×9 k-mesh, spin-polarised, 4 steps): 18 s on 4 vCPUs (Intel Xeon).", "r²SCAN relaxation, 4 runs (spin-polarised): from 6 s (3 atoms, 15×15×15 k-mesh, 4 steps) to 17 s (12 atoms, 196 k-points, 4 steps) on 16 vCPUs, summing to 47 s.", "PBE0 single point, 2 runs (3 atoms, 8×8×8 k-mesh, spin-polarised): 78 s to 1.9 min each on 16 vCPUs.", "PBE0 single point, 2 runs (12 atoms, 128 k-points, spin-polarised): 6.1 to 6.6 min each on 32 vCPUs.", "PBE0 relaxation (3 atoms, 8×8×8 k-mesh, spin-polarised, 4 steps): 3.0 min on 16 vCPUs (AMD EPYC).", "PBE0 relaxation (12 atoms, 128 k-points, spin-polarised, 4 steps): 22 min on 32 vCPUs (AMD EPYC).", "Together these used 21 vCPU-hours."]}}